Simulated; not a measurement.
{"series": "decomposition of an adsorbed fragment, as the site changes (reaction: SiH₂* → SiH* + H*; crystal: Si; face: (001)-2×1; cover of the other sites: none; a guest atom: with one C atom in the nearest like top site that isn't bonded to the site)", "what_changes": "the site", "about": "These values are gathered from the members' own records, and the series may have further members that aren't given here. A pair of members is compared in the methods that have both. The methods disagree on it if two put it in opposite orders, each by more than any stated margin, and it's otherwise too close to tell if one is within that margin. Signs are counted likewise. A percentage is null where the mean size is within the margin. Agreement between methods doesn't show that they're right.", "quantities": [{"quantity": "the barrier from the lowest earlier minimum on the surface to the saddle, in eV", "methods_and_checks": ["Plane-wave PAW DFT on slabs in the DFT code, with no zero-point terms. A learned potential proposed the structures, r²SCAN+rVV10 converged them, and any other method is a single point on those. This sort of step missed our check against measurements. Against a barrier that we estimated from the measured lifetime of SiH₃ on Si(001) and an assumed prefactor, with zero-point terms added and the lowest of our mechanisms, r²SCAN+rVV10 was 0.34 eV too low (36% of its size). On the same structures the error was 0.34 eV (37%) in HSE06-D3(BJ), 0.53 eV (56%) in rev-vdW-DF2, 0.40 eV (43%) in RPBE. RPBE has no dispersion term, so can put a state that dispersion binds, as it does a large adsorbed molecule, far too high. The methods' agreement is therefore also counted without it."], "members": [{"member": "bridging neighbouring atoms of two dimers in one row (Si and Si)", "note": "Its own record lists a doubt.", "r²SCAN+rVV10": 0.95, "HSE06-D3(BJ)": 0.99, "rev-vdW-DF2": 0.68, "RPBE": 0.74}, {"member": "bridging the two atoms of one dimer (Si and Si)", "note": "Its own record lists a doubt.", "r²SCAN+rVV10": 1.13, "HSE06-D3(BJ)": 1.23, "rev-vdW-DF2": 1.04, "RPBE": 1.08}], "agreement": {"margin": 0.03, "all methods but RPBE": {"on_each_member's_sign": {"agree": 2, "disagree": 0}, "on_each_pair's_order": {"agree": 1, "disagree": 0}}, "all methods": {"on_each_member's_sign": {"agree": 2, "disagree": 0}, "on_each_pair's_order": {"agree": 1, "disagree": 0}}, "HSE06-D3(BJ) against r²SCAN+rVV10": {"on_each_member's_sign": {"agree": 2, "disagree": 0}, "on_each_pair's_order": {"agree": 1, "disagree": 0}, "mean_difference": 0.07, "mean_absolute_difference_as_percent_of_the_mean_size": 6.7, "mean_absolute_difference_in_changes_between_members_as_percent_of_their_mean_size": 33.3}, "rev-vdW-DF2 against r²SCAN+rVV10": {"on_each_member's_sign": {"agree": 2, "disagree": 0}, "on_each_pair's_order": {"agree": 1, "disagree": 0}, "mean_difference": -0.18, "mean_absolute_difference_as_percent_of_the_mean_size": 17.3, "mean_absolute_difference_in_changes_between_members_as_percent_of_their_mean_size": 100.0}, "RPBE against r²SCAN+rVV10": {"on_each_member's_sign": {"agree": 2, "disagree": 0}, "on_each_pair's_order": {"agree": 1, "disagree": 0}, "mean_difference": -0.13, "mean_absolute_difference_as_percent_of_the_mean_size": 12.5, "mean_absolute_difference_in_changes_between_members_as_percent_of_their_mean_size": 88.9}}}, {"quantity": "the largest rise on the whole way from the reactants to the products, any desorption included, in eV", "methods_and_checks": ["Plane-wave PAW DFT on slabs in the DFT code, with no zero-point terms. A learned potential proposed the structures, r²SCAN+rVV10 converged them, and any other method is a single point on those. This sort of step missed our check against measurements. Against a barrier that we estimated from the measured lifetime of SiH₃ on Si(001) and an assumed prefactor, with zero-point terms added and the lowest of our mechanisms, r²SCAN+rVV10 was 0.34 eV too low (36% of its size). On the same structures the error was 0.34 eV (37%) in HSE06-D3(BJ), 0.53 eV (56%) in rev-vdW-DF2, 0.40 eV (43%) in RPBE. RPBE has no dispersion term, so can put a state that dispersion binds, as it does a large adsorbed molecule, far too high. The methods' agreement is therefore also counted without it."], "members": [{"member": "bridging neighbouring atoms of two dimers in one row (Si and Si)", "note": "Its own record lists a doubt.", "r²SCAN+rVV10": 0.95, "HSE06-D3(BJ)": 0.99, "rev-vdW-DF2": 0.68, "RPBE": 0.74}, {"member": "bridging the two atoms of one dimer (Si and Si)", "note": "Its own record lists a doubt.", "r²SCAN+rVV10": 1.13, "HSE06-D3(BJ)": 1.23, "rev-vdW-DF2": 1.04, "RPBE": 1.08}], "agreement": {"margin": 0.03, "all methods but RPBE": {"on_each_member's_sign": {"agree": 2, "disagree": 0}, "on_each_pair's_order": {"agree": 1, "disagree": 0}}, "all methods": {"on_each_member's_sign": {"agree": 2, "disagree": 0}, "on_each_pair's_order": {"agree": 1, "disagree": 0}}, "HSE06-D3(BJ) against r²SCAN+rVV10": {"on_each_member's_sign": {"agree": 2, "disagree": 0}, "on_each_pair's_order": {"agree": 1, "disagree": 0}, "mean_difference": 0.07, "mean_absolute_difference_as_percent_of_the_mean_size": 6.7, "mean_absolute_difference_in_changes_between_members_as_percent_of_their_mean_size": 33.3}, "rev-vdW-DF2 against r²SCAN+rVV10": {"on_each_member's_sign": {"agree": 2, "disagree": 0}, "on_each_pair's_order": {"agree": 1, "disagree": 0}, "mean_difference": -0.18, "mean_absolute_difference_as_percent_of_the_mean_size": 17.3, "mean_absolute_difference_in_changes_between_members_as_percent_of_their_mean_size": 100.0}, "RPBE against r²SCAN+rVV10": {"on_each_member's_sign": {"agree": 2, "disagree": 0}, "on_each_pair's_order": {"agree": 1, "disagree": 0}, "mean_difference": -0.13, "mean_absolute_difference_as_percent_of_the_mean_size": 12.5, "mean_absolute_difference_in_changes_between_members_as_percent_of_their_mean_size": 88.9}}}, {"quantity": "the reaction energy, in eV", "methods_and_checks": ["Plane-wave PAW DFT on slabs in the DFT code, with no zero-point terms. A learned potential proposed the structures, r²SCAN+rVV10 converged them, and any other method is a single point on those. This sort of step missed our check against measurements. Against a barrier that we estimated from the measured lifetime of SiH₃ on Si(001) and an assumed prefactor, with zero-point terms added and the lowest of our mechanisms, r²SCAN+rVV10 was 0.34 eV too low (36% of its size). On the same structures the error was 0.34 eV (37%) in HSE06-D3(BJ), 0.53 eV (56%) in rev-vdW-DF2, 0.40 eV (43%) in RPBE. RPBE has no dispersion term, so can put a state that dispersion binds, as it does a large adsorbed molecule, far too high. The methods' agreement is therefore also counted without it."], "members": [{"member": "bridging neighbouring atoms of two dimers in one row (Si and Si)", "note": "Its own record lists a doubt.", "r²SCAN+rVV10": -0.5, "HSE06-D3(BJ)": -0.47, "rev-vdW-DF2": -0.65, "RPBE": -0.55}, {"member": "bridging the two atoms of one dimer (Si and Si)", "note": "Its own record lists a doubt.", "r²SCAN+rVV10": -0.33, "HSE06-D3(BJ)": -0.38, "rev-vdW-DF2": -0.34, "RPBE": -0.31}], "agreement": {"margin": 0.03, "all methods but RPBE": {"on_each_member's_sign": {"agree": 2, "disagree": 0}, "on_each_pair's_order": {"agree": 1, "disagree": 0}}, "all methods": {"on_each_member's_sign": {"agree": 2, "disagree": 0}, "on_each_pair's_order": {"agree": 1, "disagree": 0}}, "HSE06-D3(BJ) against r²SCAN+rVV10": {"on_each_member's_sign": {"agree": 2, "disagree": 0}, "on_each_pair's_order": {"agree": 1, "disagree": 0}, "mean_difference": -0.01, "mean_absolute_difference_as_percent_of_the_mean_size": 9.6, "mean_absolute_difference_in_changes_between_members_as_percent_of_their_mean_size": 47.1}, "rev-vdW-DF2 against r²SCAN+rVV10": {"on_each_member's_sign": {"agree": 2, "disagree": 0}, "on_each_pair's_order": {"agree": 1, "disagree": 0}, "mean_difference": -0.08, "mean_absolute_difference_as_percent_of_the_mean_size": 19.3, "mean_absolute_difference_in_changes_between_members_as_percent_of_their_mean_size": 82.4}, "RPBE against r²SCAN+rVV10": {"on_each_member's_sign": {"agree": 2, "disagree": 0}, "on_each_pair's_order": {"agree": 1, "disagree": 0}, "mean_difference": -0.015, "mean_absolute_difference_as_percent_of_the_mean_size": 8.4, "mean_absolute_difference_in_changes_between_members_as_percent_of_their_mean_size": 41.2}}}]}